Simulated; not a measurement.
{"formula": "BeBr2", "space_group": "Ibam", "property": "relaxed structure and ground state", "method": {"name": "optB88-vdW", "program": "VASP 6.6.1", "in_general": "The crystal is relaxed with density functional theory in VASP, a plane-wave PAW code, using optB88-vdW, a nonlocal van der Waals functional, with spin. DFT starts from a learned potential's guess (PET-MAD or PET-OMat) where that lies near the starting structure, and from the starting structure too where the guess goes far. A few collinear magnetic orders are tried wherever a moment survives, and the relaxation keeps the starting symmetry unless such an order lowers it. All this is at 0 K, for perfectly ordered crystals, without zero-point energy, spin–orbit coupling or a Hubbard U. VASP gives the energies, forces and stresses, and our own optimiser moves the atoms and the cell, with the stress corrected for the finite cutoff."}, "structure": {"cell": {"a": 5.484, "b": 10.37, "c": 5.559}, "sites": [["Be", "4a", 0, 0, 0.25], ["Br", "8j", 0.2197, 0.1165, 0]], "relaxed_in": "optB88-vdW", "starting_structure": "a measured one from the Crystallography Open Database", "before_relaxation": {"space_group": "Ibam", "cell": {"a": 5.569, "b": 10.405, "c": 5.543}, "sites": [["Be", "4a", 0, 0, 0.25], ["Br", "8j", 0.2142, 0.115, 0]]}}, "values": {"volume_Å3_per_atom": 26.35, "density_g_per_cm3": 3.55, "formation_energy_eV_per_atom": -1.064, "band_gap_eV": 5.14, "least_direct_gap_eV": 5.29, "magnetic_order": "none"}, "measured": ["Measured at an unlisted temperature: a = 5.569 Å, b = 10.405 Å and c = 5.543 Å (Zhurnal Neorganicheskoi Khimii 45, 1619, 2000; COD 1526850). The relaxed volume is 1.6% smaller. In the measured cell, the relaxed fractional coordinates put every atom within 0.04 Å of its measured place."], "notes_on_the_results": {"notes": ["Relaxed BeBr₂: space group Ibam, 6 atoms in the primitive cell, 26.35 Å³ per atom, 3.55 g/cm³", "Neighbours: Be has 4 Br at 2.20 Å [BeBr₄ tetrahedron, angles 102 to 114°]. Br has 2 Be at 2.20 Å (78° apart). The shortest Be–Be distance is 2.78 Å.", "The strongest bonds, judged by their lengths, form chains, and the shortest contact between those is Br–Br at 3.90 Å.", "Formation energy: −1.064 eV per atom, from hcp Be (space group P6_3/mmc) and solid Br₂ (space group Cmce).", "Magnetism: no moments survive from a start with parallel spins.", "Band gap (optB88-vdW): 5.14 eV, indirect, from a point near k = (0.53, 0, 0) to Γ. The least direct gap is 5.29 eV, at Γ. Here k is in the reciprocal axes of the conventional cell."]}, "run_times": {"this_calculation": ["VASP, optB88-vdW single point (6 atoms, 32 k-points, spin-polarised, light settings): 25 s on 16 vCPUs (Intel Xeon).", "The learned potential PET-OMat, finite-difference Hessian to precondition DFT's relaxation, 2 runs (6 atoms): 8 to 9 s each on 4 vCPUs (AMD EPYC).", "VASP, optB88-vdW relaxation, 2 runs (6 atoms): 83 s (128 k-points, 3 steps) and 1.8 min (32 k-points, 5 steps) on 16 vCPUs (AMD EPYC).", "VASP, optB88-vdW single point with band energies (6 atoms, 72 k-points, bands at 104 k-points): 47 s on 16 vCPUs (AMD EPYC).", "Together these used 70 vCPU-minutes."]}}